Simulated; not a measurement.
{"property": "binding of a point defect to a dislocation", "host": "Si", "host_structure": "diamond-cubic", "dislocation": "Frank partial of vacancy type", "burgers_vector": "1/3⟨111⟩, 3.14 Å long", "line": "⟨110⟩", "fault_plane": "{111}", "form": "5/7 ring, with every atom fourfold (rings as seen along the line), which in r²SCAN lies 0.07 eV/Å above the lowest form found", "defect": "Ir in place of Si", "series": ["Substitutes for Si, and its vacancy, at the Frank partial of vacancy type in Si, by defect", "Ir in place of Si at the dislocations of Si, by dislocation", "Substitutional Ir at the Frank partial of vacancy type in diamond-cubic elements, by host"], "definition": "The defect's energy in the perfect crystal less that at its best place found at the core, each over the same cell without it, so that a positive value means attraction. The defect is defined by the atoms added and removed, and may take any shape. The main value has the Fermi level at the middle of each method's own gap, and on each side the charge that HSE06 makes stable there, among those found. The cores' own bands keep their filling.", "cell": "A periodic cell of 616 atoms, 15.4 Å long along the line, has two straight dislocations of opposite sign, joined by a ribbon of intrinsic stacking fault. Each lies 16 Å from the nearest other, and the cell was strained to cancel its mean stress, except along the line. One dislocation takes the defect.", "method": "Plane-wave PAW DFT in our DFT code, at 0 K, with no vibrations or spin–orbit coupling. Every run has a cutoff of 330 eV (the middle of its fade, and below the program's default for many elements) and Gaussian smearing of 0.01 eV. r²SCAN relaxed the structures, at its own lattice. The values in HSE06 and a dielectric-dependent r²SCAN hybrid (8.5% exact exchange, which is 1/ε∞ in r²SCAN) are single points on those. Each supercell's energy follows our DFT code's search for lower electronic states, magnetic ones included. The reference is a perfect supercell of 576 atoms with the same length along the line. Forces are under 0.02 eV/Å, at the k-point (¼, ¼, ¼). Charged cells have Kumagai and Oba's correction, with r²SCAN's static permittivity (a mean of 11.7), and the two cells are aligned by the potential at the atoms farthest from the cores. A charge counts only where our own test finds its carriers bound to the defect, and not spread through the cell or along a core. A carrier that only a hybrid's own relaxation would trap is missed.", "search": "At the core the learned potential PET-MAD made 65 relaxations, from unlike sites and from random leaps. At each charge of the main search another learned potential relaxed 45 starts. DFT relaxed 11 structures: the lowest of those and some sites picked for their strain or bonding, and at other charges its own lowest. The perfect crystal was searched likewise, with 3 in DFT.", "known_errors": "This kind of calculation missed its small check against measurements. In Si, r²SCAN binds neutral O 44% and neutral B 90% more strongly than measured, and neutral Au 53% more weakly, though measurements average over sites. A weaker check of sites, mostly against images of nitride alloys, passed with 9 of 10: in eight cases in GaN, AlN and diamond (four from one experiment) r²SCAN puts the solute on the observed side of the core, as its size alone would, and in GaN it picks the dislocation that gathers more Al, but not the one that gathers more Mg. Binding energies in other hosts, and the charge levels, are unchecked. In 15 repeats, a cell with 1.8 times the atoms changed r²SCAN's binding by 0.025 eV (3%) on average, and by up to 0.08 eV (20%) for a charged dopant in GaAs. In 5, a longer line changed it by 0.016 eV (1%) on average. In 29 random cases, two searches from different seeds, one twice as wide and neither with exchanges of atoms, gave main values within 0.05 eV in 25. For a vacancy and an interstitial in SiC they differed by 0.6 and 0.7 eV (19 and 66%). In 6 cases the energy at some charge differed by over 0.1 eV, so the other charges and the levels are less sure. On 67 bindings in 14 semiconductors, r²SCAN in VASP differed by 0.024 eV (2%) on average, and at most by 0.18 eV (43%), for Cu in InP. That leaves out five in which VASP ended in another spin state, and those in which it gave no value. In 58 tests of r²SCAN, PBEsol and RPBE on small cells, these settings gave forces within 0.5% of those at 600 eV with the default cores.", "charge": {"at_the_core": -1, "in_the_perfect_crystal": 1}, "binding_energy_eV": {"r²SCAN": 1.3, "HSE06": 1.44, "dielectric-dependent r²SCAN hybrid": 1.36}, "agreement": "All find attraction. They span 0.14 eV, or 10% of their mean size.", "by_charge": {"+1": {"r²SCAN at the core": "6 Si at 2.34–2.53 Å, 0.0 μB", "r²SCAN in the perfect crystal": "4 Si at 2.32 Å, 0.0 μB", "binding_eV": {"r²SCAN": 0.99, "HSE06": 1.02}}, "0": {"r²SCAN at the core": "6 Si at 2.34–2.52 Å, 1.0 μB", "r²SCAN in the perfect crystal": "4 Si at 2.31–2.33 Å, 1.0 μB", "binding_eV": {"r²SCAN": 1.31, "HSE06": 1.4}}, "−1": {"r²SCAN at the core": "6 Si at 2.32–2.49 Å, 0.0 μB", "r²SCAN in the perfect crystal": "4 Si at 2.29–2.30 Å, 0.0 μB", "binding_eV": {"r²SCAN": 1.72, "HSE06": 1.82}}}, "charge_levels": {"about": "Transitions between the charges that count, in eV above the perfect crystal's valence edge, so with no shallow, hydrogen-like ones. HSE06 has only the charges that r²SCAN makes stable, or nearly so, in or near its gap, at the core or in the crystal. The core's are given only within the window in which the clean core stays neutral, as judged by the clean array's bands and by opening a bond to trap two carriers.", "r²SCAN": {"crystal's_gap": 0.77, "in_the_perfect_crystal": {"+1/0": 0.45, "0/−1": 0.76}, "window": [0.15, 0.54], "at_the_core": {"0/−1": 0.34}, "binding_eV_with_the_Fermi_level_at_the_window's_ends": [1.01, 1.51]}, "HSE06": {"crystal's_gap": 1.15, "in_the_perfect_crystal": {"+1/0": 0.61, "0/−1": 0.93}, "window": [0.17, 0.92], "at_the_core": {"+1/0": 0.23, "0/−1": 0.51}, "binding_eV_with_the_Fermi_level_at_the_window's_ends": [1.02, 1.81]}}, "by_place": {"about": "r²SCAN's binding at each unlike place that it relaxed, with the charge 0 there and in the perfect crystal.", "columns": ["x from the core's middle (Å)", "y", "the clean site's volume (% over the crystal's)", "nearest atoms", "binding (eV)"], "rows": [[0.3, -0.1, -3.4, "6 Si at 2.34–2.52 Å", 1.31], [-0.3, 1.0, -5.0, "5 Si at 2.27–2.60 Å", 1.17], [-2.2, 1.0, -10.0, "6 Si at 2.35–2.52 Å", 0.82], [2.6, 2.5, 9.8, "4 Si at 2.30–2.48 Å", 0.42], [-7.4, 10.8, 0.2, "4 Si at 2.29–2.35 Å", 0.13, "between the dislocations"]]}, "structures_in_r²SCAN": {"about": "Of the main states. Atoms are given in Å from the guest, with z along the line, and at the core y normal to {111}. The crystal's nearest neighbours are 2.36 Å apart. A Löwdin charge depends on its basis, and suits only a comparison of the two places.", "clean_core": {"period_ang": 3.85, "in_7.70_ang_of_line": {"rings_of_3_4_5_or_7_atoms": {"5": 4, "7": 6}, "atoms_without_their_four_usual_neighbours": {}}, "shortest_and_longest_bonds_ang": {"Si–Si": [2.26, 2.56]}, "least_and_greatest_bond_angle_deg": [85, 134]}, "at_the_core": {"ang_from_the_core's_middle": 0.3, "side": "level with its middle", "clean_site's_Voronoi_volume_percent_over_the_crystal's": -3.4, "clean_site's_neighbours": {"Si": 4}, "electron's_potential_energy_at_the_clean_site_over_the_far_atoms'_eV": -0.01, "nearest_atoms": "6 Si at 2.32–2.49 Å", "ang_off_its_site": 0.74, "host_atoms_that_moved_over_0.3_bonds": 0, "Lowdin_charge_e": 0.23, "moment_added_to_the_cell_muB": 0.0, "charge_correction_eV": 0.06, "atoms": ["Ir 0.00 0.00 0.00", "Si 1.29 -0.94 1.69", "Si 2.29 0.52 -0.36", "Si -0.89 1.17 1.89", "Si -1.12 1.35 -1.64", "Si -1.85 -1.56 -0.02", "Si 1.03 -0.86 -2.09", "Si -0.65 0.22 -3.61", "Si 2.38 2.96 -0.21", "Si -3.21 1.02 2.00", "Si -3.23 -1.24 1.85", "Si -3.28 -1.22 -1.84", "Si -3.38 1.06 -1.84", "Si 1.33 -3.35 1.79", "Si -0.93 3.53 1.91", "Si -0.49 0.05 4.09", "Si 1.27 -3.29 -2.16", "Si -0.99 3.63 -1.93"]}, "in_the_perfect_crystal": {"nearest_atoms": "4 Si at 2.32 Å", "ang_off_its_site": 0.0, "host_atoms_that_moved_over_0.3_bonds": 0, "Lowdin_charge_e": 0.17, "moment_added_to_the_cell_muB": 0.0, "charge_correction_eV": 0.06, "atoms": ["Ir 0.00 0.00 0.00", "Si -2.19 -0.78 0.00", "Si 1.10 -0.78 1.89", "Si 1.10 -0.78 -1.90", "Si 0.00 2.32 0.00", "Si -1.12 3.13 1.93", "Si -3.32 0.01 1.93", "Si -1.12 3.13 -1.94", "Si 2.23 3.13 0.00", "Si -3.32 0.01 -1.94", "Si -0.01 0.01 3.84", "Si 3.34 0.01 -1.91", "Si 3.34 0.01 1.91", "Si -2.20 -3.15 0.00", "Si 1.10 -3.15 1.91", "Si -0.01 0.01 -3.85", "Si 1.10 -3.15 -1.91"]}}, "run_times": ["r²SCAN relaxation of the host alone in the dipole's cell, with a search for lower electronic states, in our DFT code (616 atoms): 462 s on 32 vCPUs (AMD EPYC).", "a search of a defect's sites and shapes, with the learned potential PET-MAD, 2 runs (576 to 616 atoms): 249 to 295 s each on 16 vCPUs (AMD EPYC, Intel Xeon).", "r²SCAN relaxation of the defect in the dipole's cell, with a search for lower electronic states, in our DFT code, 11 runs (616 atoms): 50 to 66 s each on one H100.", "relaxations with a learned potential, and not DFT, 6 runs (576 to 616 atoms): 3 to 14 s each on one shared H100.", "r²SCAN relaxation of the host after the guest has left, in the dipole's cell, with a search for lower electronic states, in our DFT code, 3 runs (616 atoms): 30 to 31 s each on one H100.", "HSE06 single point of the defect in the dipole's cell, with a search for lower electronic states, in our DFT code, 3 runs (616 atoms): 62 to 69 s each on one H100.", "HSE06 single point of the host alone in the dipole's cell, with a search for lower electronic states, in our DFT code (616 atoms): 51 s on one H200.", "r²SCAN relaxation of carriers that the clean core traps, in the dipole's cell, with a search for lower electronic states, in our DFT code, 2 runs (616 atoms): 401 to 707 s each on 32 vCPUs (AMD EPYC).", "dielectric-dependent r²SCAN hybrid single point of the defect in the dipole's cell, with a search for lower electronic states, in our DFT code (616 atoms): 83 s on one H100.", "dielectric-dependent r²SCAN hybrid single point of the host alone in the dipole's cell, with a search for lower electronic states, in our DFT code (616 atoms): 67 s on one H200.", "r²SCAN relaxation of the host alone in the perfect supercell, with a search for lower electronic states, in our DFT code (576 atoms): 321 s on 32 vCPUs (AMD EPYC).", "r²SCAN relaxation of the defect in the perfect supercell, with a search for lower electronic states, in our DFT code, 3 runs (576 atoms): 34 to 64 s each on one H100.", "HSE06 single point of the defect in the perfect supercell, with a search for lower electronic states, in our DFT code, 3 runs (576 atoms): 54 to 69 s each on one H100.", "HSE06 single point of the host alone in the perfect supercell, with a search for lower electronic states, in our DFT code (576 atoms): 47 s on one H100.", "dielectric-dependent r²SCAN hybrid single point of the defect in the perfect supercell, with a search for lower electronic states, in our DFT code (576 atoms): 73 s on one H100.", "dielectric-dependent r²SCAN hybrid single point of the host alone in the perfect supercell, with a search for lower electronic states, in our DFT code (576 atoms): 56 s on one H200."]}